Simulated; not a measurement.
{"formula": "AgNiO2", "space_group": "R-3m", "property": "thermal expansion", "method": {"name": "harmonic phonons by finite displacements in r²SCAN+U", "program": "Our DFT code for the forces and phonopy 4.13 for the interpolation, with our own scripts for the force constants and sums", "known_error": "In our tests of r²SCAN, 11 of 136 crystals with a measured structure had an imaginary mode, and in 7 crystals whose lowest mode was at 20i to 73i cm⁻¹, VASP's lay within 9 cm⁻¹ of it."}, "notes": ["The electrons are smeared by 0.15 eV, which weakens any anomaly that comes from the Fermi surface.", "r²SCAN can invent an imaginary mode in a magnetic metal: in our test it gave a stable ferromagnet (hcp Co) a large one, in two programs.", "The k-points can move a metal's low modes far: in our tests a denser mesh raised one by half in one metal, and made a large imaginary one real in another.", "The spectrum is that of this magnetic state, and weak moments that the real metal lacks could hide an instability.", "Wavevectors q are in the reciprocal axes of the conventional cell.", "The remaining notes are on the crystal's structure and ground state.", "r²SCAN+U can choose the wrong magnetic order, or give one to a crystal that really has none."], "caution": "Some of these results are doubtful; see the notes after them.", "values": {"mean_linear_expansion_at_300_K_1e-6_per_K": null}, "structure": {"cell": {"a": 2.946, "c": 18.313}, "sites": [["Ag", "3a", 0, 0, 0], ["Ni", "3b", 0, 0, 0.5], ["O", "6c", 0, 0, 0.1124]], "relaxed_in": "r²SCAN+U (U = 2.4 eV on Ni)", "starting_structure": "a measured one from the Crystallography Open Database"}, "ground_state": {"method": "r²SCAN+U", "program": "our DFT code", "energy_above_hull_meV_per_atom": 0, "magnetic_order": "ferromagnetic"}, "notes_on_the_results": {"notes": ["No expansion was calculated, since the quasi-harmonic approximation needs every phonon to be real.", "The imaginary modes weren't calculated again with more k-points, although too few can make one where the bands are steep.", "There are imaginary modes at 2 of the 8 wavevectors that were calculated. The lowest calculated mode is 64i cm⁻¹ at q = (1/4, 0, 1). It has 53% of its kinetic energy on Ag and 39% on O, and moves the atoms mostly perpendicular to c. O moves furthest. So the crystal, as calculated, would distort at 0 K, unless zero-point motion prevents it. Heat can make such a structure stable, which harmonic phonons can't show. The interpolation between the waves goes down to 92i cm⁻¹, which may be its own error.", "The remaining notes are on the crystal's structure and ground state.", "The crystal comes out as a metal with its U, which suits insulators: a U favours moments, and an order of charges or orbitals that would open a gap can be missed."]}, "run_times": {"this_property": ["Our DFT code, r²SCAN+U single point (4 atoms, 3,200 k-points, spin-polarised): 42 s on 4 vCPUs (Intel Xeon).", "Our DFT code, r²SCAN+U single point, 33 runs (spin-polarised): from 23 s (4 atoms, 3,200 k-points) to 7.0 min (16 atoms, 800 k-points) on 16 vCPUs, summing to 63 min.", "phonopy, phonon spectrum and thermal properties from given force constants (4 atoms): 2 s on 4 vCPUs (Intel Xeon).", "phonopy, phonon density of states from given force constants (4 atoms): 2 s on 4 vCPUs (Intel Xeon).", "Together these used 17 vCPU-hours."]}}